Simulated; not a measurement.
{"series": "Competing phases: rutile TiO₂ with 2 Y for Ti in 16 formula units, made neutral, in the lowest arrangement found, stress-free", "what_changes": "what makes it neutral", "about": "These values are gathered from the members' own records, and the series may have further members that aren't given here. A pair of members is compared in the methods that have both. The methods disagree on it if two put it in opposite orders, each by more than any stated margin, and it's otherwise too close to tell if one is within that margin. Signs are counted likewise. A percentage is null where the mean size is within the margin. Agreement between methods doesn't show that they're right.", "quantities": [{"quantity": "the anatase phase's energy over the rutile one's, in meV per formula unit"}, {"quantity": "the α-PbO₂-type phase's energy over the rutile one's, in meV per formula unit", "methods_and_checks": ["DFT in VASP at 0 K, in small ordered cells, from structures that the learned potential PET-MAD proposed. Each functional has its own relaxations, but for HSE06, which is on the r²SCAN+rVV10 structures. Of the checks against measurements that bear on such cells, r²SCAN+rVV10 passed none and missed 1, as the members' records say. A doped cell is one arrangement in one shape of cell, either of which can decide the sign of a change. Every method here puts undoped anatase, brookite and α-PbO₂-type TiO₂ below rutile, though all three are measured to lie above it."], "members": [{"member": "1 Mo for Ti", "note": "As the cell repeats, its added Y and Mo atoms form endless rows of sites under 4.7 Å apart. The rutile cell is partly rebuilt, since its framework has 1 bond that the ideal phase lacks. The α-PbO₂-type cell is partly rebuilt, since its framework has 4 bonds that the ideal phase lacks.", "PBEsol": -74.2, "HSE06": -70.1}, {"member": "1 O vacancy", "note": "As the cell repeats, its added Y atoms form endless rows of sites under 4.7 Å apart. The rutile cell is partly rebuilt, since its framework has 1 bond that the ideal phase lacks. The α-PbO₂-type cell is partly rebuilt, since its framework has 6 bonds that the ideal phase lacks.", "PBEsol": -41.0, "HSE06": -28.8}, {"member": "1 W for Ti", "note": "As the cell repeats, its added Y and W atoms form endless rows of sites under 4.7 Å apart. The α-PbO₂-type cell is partly rebuilt, since its framework has 4 bonds that the ideal phase lacks.", "PBEsol": -67.4, "HSE06": -62.7}], "agreement": {"margin": 1.5, "all methods": {"on_each_member's_sign": {"agree": 3, "disagree": 0}, "on_each_pair's_order": {"agree": 3, "disagree": 0}}}}]}